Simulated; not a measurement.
{"formula": "Zr3CuAl3Ge2", "space_group": "P-62m", "property": "electric field gradients and quadrupole couplings", "method": {"name": "r²SCAN", "program": "dft", "known_error": "In our tests on 74 crystals, 83 quadrupole couplings of various elements lay typically 10% from the measured ones, and within 25% four times in five, though small ones can be far off."}, "notes": ["The gradients are for atoms at rest. Vzz is the tensor's principal value of largest size. A coupling is the size of eQVzz/h, for the isotope's tabulated quadrupole moment Q (Stone, IAEA, INDC(NDS)-0833, 2021)."], "caution": "Some of these results are doubtful; see the notes after them.", "structure": {"cell": {"a": 6.803, "c": 3.825}, "sites": [["Zr", "3f", 0.3901, 0, 0], ["Cu", "1a", 0, 0, 0], ["Al", "3g", 0.7578, 0, 0.5], ["Ge", "2d", "1/3", "2/3", 0.5]], "relaxed_in": "r²SCAN", "starting_structure": "a calculated one from the Alexandria database"}, "values": {"sites": {"Zr": {"Vzz_1e21_V_per_m2": 1.15, "asymmetry": 0.04, "isotope": "91Zr", "quadrupole_coupling_size_MHz": 4.89, "highest_NQR_line_MHz": 1.47}, "Cu": {"Vzz_1e21_V_per_m2": -2.05, "asymmetry": 0.0, "Vzz_axis": "along c", "isotope": "63Cu", "quadrupole_coupling_size_MHz": 10.9, "highest_NQR_line_MHz": 5.46}, "Al": {"Vzz_1e21_V_per_m2": 1.22, "asymmetry": 0.99, "isotope": "27Al", "quadrupole_coupling_size_MHz": 4.33, "highest_NQR_line_MHz": 1.15}, "Ge": {"Vzz_1e21_V_per_m2": -5.43, "asymmetry": 0.0, "isotope": "73Ge", "quadrupole_coupling_size_MHz": 25.7, "highest_NQR_line_MHz": 4.29}}}, "ground_state": {"method": "r²SCAN", "program": "dft", "energy_above_hull_meV_per_atom": 13, "magnetic_order": "none"}, "notes_on_the_results": {"notes": ["By Löwdin's projections, Cu's d orbitals hold 9.66 electrons, and dxy + dx²−y² − (dxz + dyz)/2 − dz² is −0.02, with z along the axis of Vzz. These counts move charge from anions to cations, so they compare only between sites with like neighbours, and to about 0.03 electron. A positive imbalance makes Vzz more positive, but uneven p orbitals, which aren't counted, often outweigh it.", "At Zr, Al and Ge, a coarser mesh of k-points may change the gradient by up to a quarter, or by 0.04 × 10²¹ V/m² where it is small.", "Where the asymmetry is near 1, Vzz's sign and axis say little."]}, "run_times": {"this_property": ["r²SCAN single point with electric field gradients (9 atoms, 3,024 k-points): 17 s on 16 vCPUs (AMD EPYC).", "r²SCAN single point with electric field gradients (9 atoms, 1,700 k-points): 28 s on 4 vCPUs (AMD EPYC).", "r²SCAN single point (9 atoms, 832 k-points): 28 s on 4 vCPUs (AMD EPYC).", "Together these used 8.3 vCPU-minutes."]}}